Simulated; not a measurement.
{"formula": "Hf2Ru3Sb2", "space_group": "R3m", "property": "shifts of the vibrations at Γ with pressure", "method": {"name": "harmonic modes at Γ, from force constants by perturbation theory in r²SCAN, in cells with 2% less and more volume, with the shape and atoms relaxed", "program": "The DFT code, with our own scripts for the modes and their slopes", "known_error": "In our tests on 14 insulators without moments, half of 62 measured slopes, all under 10 cm⁻¹ per GPa, were met within 0.4, and nine in ten within 1.1."}, "notes": ["A Grüneisen parameter is −d ln ν/d ln V, and a slope is that times the frequency over the bulk modulus, both at zero pressure and 0 K.", "In our tests, two codes' Grüneisen parameters differed by up to 0.15 for lines above 170 cm⁻¹, and mostly by up to 0.4 for those from 90 to 150, and none under 90 was compared. For a line near 90 cm⁻¹ that pressure softens fast, they were −5.9 and −4.4.", "Polar modes are taken at their transverse frequencies.", "The values leave out spin–orbit coupling."], "caution": "The crystal's structure or ground state is in some doubt; see the notes after the results.", "structure": {"cell": {"a": 4.481, "c": 21.853}, "sites": [["Hf", "3a", 0, 0, 0], ["Hf", "3a", 0, 0, 0.4928], ["Ru", "3a", 0, 0, 0.1245], ["Ru", "3a", 0, 0, 0.6189], ["Ru", "3a", 0, 0, 0.8731], ["Sb", "3a", 0, 0, 0.2517], ["Sb", "3a", 0, 0, 0.7433]], "relaxed_in": "r²SCAN", "starting_structure": "a calculated one from the Open Quantum Materials Database"}, "values": {"highest_mode_slope_cm-1_per_GPa": 1.9, "highest_mode_gruneisen_parameter": 1.62, "least_gruneisen_parameter_of_modes_from_50_cm-1": 1.3, "modes": [{"frequency_cm-1": 109, "symmetry": "E", "allowed_in": "Raman and infrared", "gruneisen_parameter": 1.3, "slope_cm-1_per_GPa": 0.8, "kinetic_energy_and_motion": "Hf 67%, Ru 23%"}, {"frequency_cm-1": 131, "symmetry": "E", "allowed_in": "Raman and infrared", "gruneisen_parameter": 1.7, "slope_cm-1_per_GPa": 1.2, "kinetic_energy_and_motion": "Sb 55%, Ru 24%, Hf 21%"}, {"frequency_cm-1": 149, "symmetry": "A1", "allowed_in": "Raman and infrared", "gruneisen_parameter": 1.4, "slope_cm-1_per_GPa": 1.1, "kinetic_energy_and_motion": "Hf 73%, Sb 27%"}, {"frequency_cm-1": 158, "symmetry": "A1", "allowed_in": "Raman and infrared", "gruneisen_parameter": 2.2, "slope_cm-1_per_GPa": 1.9, "kinetic_energy_and_motion": "Hf 62%, Sb 31%"}, {"frequency_cm-1": 160, "symmetry": "E", "allowed_in": "Raman and infrared", "gruneisen_parameter": 2.0, "slope_cm-1_per_GPa": 1.7, "kinetic_energy_and_motion": "Sb 54%, Hf 41%"}, {"frequency_cm-1": 174, "symmetry": "A1", "allowed_in": "Raman and infrared", "gruneisen_parameter": 1.73, "slope_cm-1_per_GPa": 1.6, "kinetic_energy_and_motion": "Sb 63%, Hf 20%, Ru 17%"}, {"frequency_cm-1": 183, "symmetry": "A1", "allowed_in": "Raman and infrared", "gruneisen_parameter": 2.25, "slope_cm-1_per_GPa": 2.2, "kinetic_energy_and_motion": "Ru 56%, Sb 43%; stretches Ru–Sb"}, {"frequency_cm-1": 187, "symmetry": "E", "allowed_in": "Raman and infrared", "gruneisen_parameter": 2.25, "slope_cm-1_per_GPa": 2.2, "kinetic_energy_and_motion": "Ru 64%, Hf 29%"}, {"frequency_cm-1": 204, "symmetry": "E", "allowed_in": "Raman and infrared", "gruneisen_parameter": 2.1, "slope_cm-1_per_GPa": 2.3, "kinetic_energy_and_motion": "Ru 97%"}, {"frequency_cm-1": 209, "symmetry": "E", "allowed_in": "Raman and infrared", "gruneisen_parameter": 2.28, "slope_cm-1_per_GPa": 2.5, "kinetic_energy_and_motion": "Ru 54%, Sb 45%; stretches Ru–Sb"}, {"frequency_cm-1": 211, "symmetry": "A1", "allowed_in": "Raman and infrared", "gruneisen_parameter": 1.98, "slope_cm-1_per_GPa": 2.2, "kinetic_energy_and_motion": "Ru 89%; stretches Ru–Sb"}, {"frequency_cm-1": 225, "symmetry": "A1", "allowed_in": "Raman and infrared", "gruneisen_parameter": 1.62, "slope_cm-1_per_GPa": 1.9, "kinetic_energy_and_motion": "Ru 97%"}], "bulk_modulus_GPa": 188, "percent_change_of_axes_for_1_percent_of_volume": {"a": 0.32, "c": 0.36}}, "ground_state": {"method": "r²SCAN", "program": "dft", "energy_above_hull_meV_per_atom": 0, "magnetic_order": "none"}, "notes_on_the_results": {"notes": ["A separate calculation of its harmonic spectrum, by frozen waves, found no imaginary mode at its own wavevectors.", "The remaining notes are on the crystal's structure and ground state.", "Without spin–orbit coupling, a narrow gap in r²SCAN of a compound of Sb, Te, Hg or Tl can be too wide as well as too narrow."]}, "run_times": {"this_property": ["r²SCAN relaxation in a fixed cell, 5 runs (7 atoms, 338 k-points): from 29 s (3 steps) to 47 s (5 steps) on 4 vCPUs (AMD EPYC), summing to 2.9 min.", "r²SCAN DFPT Γ-point phonons with their ground state, 3 runs (7 atoms, 196 k-points): 20 to 29 s each on 16 vCPUs, summing to 76 s.", "Together these used 32 vCPU-minutes."]}}